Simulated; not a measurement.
{"material": "amorphous Ti₀.₈Zn₀.₂O₁.₈ on monolayer WS₂", "family": "amorphous insulators on monolayer channels", "design": {"channel": "WS2", "host": "Ti", "guest": "Zn", "share": 0.2, "nitrogen": 0}, "what": "one periodic stack of amorphous Ti₀.₈Zn₀.₂O₁.₈ and monolayer WS₂, with two interfaces", "formula": "Ti36W12Zn9H8O85S24", "method": "A stack is periodic, with one perfect trigonal prismatic sheet of 12 formula units between the two faces of a film of the insulator. The film was melted and quenched alone by the learned potential PET-MAD, with every mass set to 25 u, and four hydrogens on each face, which extra anions balance (two H₂O in an oxide). Restraints kept it within 21 Å, the anions apart, and each hydrogen on an anion near its face. That potential, with D3's dispersion, laid the sheet on the film and set the stack's height. Then r²SCAN+rVV10 relaxed its atoms for up to about eight steps at Γ, and r²SCAN at one other k-point lined up the sheet and the film's middle by the potentials at their atoms. The insulator's edges are medians over 6 cells of the glass alone, which PET-MAD quenched and r²SCAN relaxed. They are from PBE0 with 1/ε∞ of exact exchange, in one snapshot of PET-MAD's zero-point and 300 K vibrations. The sheet is cut from the 2H crystal, as r²SCAN+rVV10 relaxes that. Its edges are the free sheet's in HSE06, each moved as spin–orbit coupling moves r²SCAN's. The code is our DFT code, but for the crystal, the spin–orbit shifts and the glass's ε∞, which are VASP's.", "check_against_measurements": {"summary": "This method failed its check, against 20 barriers for holes by photoemission on MoS₂ and WS₂ of one or more layers. A change of insulator was 1.31 eV off (root mean square), where 0.5 was allowed and predicting no change gives 1.28. The values were 1.0 eV off, and the worst, one each of TiO₂ and ZnO, 2.5 eV. Three changes of channel on silica were 0.95 eV off, against 0.57. Six conduction edges by internal photoemission were from 0.4 eV too low to 1.4 eV too high. These figures are from before hydrogen was tethered to the anions in the melt. The channel's gap, which the barrier for electrons subtracts, is unchecked, as are the density, the permittivity and the bonds.", "properties": {}}, "caveats": ["The barriers rest on the dipoles of the film's faces, which the potential and the assumed amount of hydrogen set, and the standard errors leave that out. The potential feels no long-range field, and nothing keeps a film unpolarised. So a stack's barriers are for the film's middle, between faces whose own can differ by 2 eV. An insulator that is grown on a sheet may meet it quite differently, and its screening of the sheet's gap isn't included.", "A stack has a gap if r²SCAN gives it over 0.3 eV at its one k-point. The others are averaged in, and the mean is unsound if they are the majority.", "By our own rule, a cell is partly crystallised if its cations' strongest Bragg peak is over half a perfect crystal's. Glassy ones have 0.15 to 0.4 of it, and some lie between.", "The hybrid's gaps of these glasses can miss those of real films by about 2 eV either way. Silica's is 9.9 eV against a measured 8.9 (Afanas'ev and Stesmans, 2000).", "The quick quench leaves defects in some films, such as molecules of water, or silicon with under four anions."], "this_stack": {"electron_barrier_ev": 0.287, "hole_barrier_ev": 2.29, "r2scan_gap_at_one_k_point_ev": 1.783}, "mean_of_all_stacks": {"electron_barrier_ev": 0.301, "hole_barrier_ev": 2.275, "percent_with_a_gap": 100.0}, "partly_crystallised": false, "strongest_bragg_peak_of_the_cations": 0.284, "closest_pair_across_without_hydrogen": {"atoms": "S–O", "angstrom": 3.02}, "hydrogens_on_no_anion": 0, "oxygens_with_two_or_more_hydrogens": 1, "quench_ps": 15.9, "structure_from_learned_potential": {"lattice_angstrom": [[10.97, 0.0, 0.0], [-5.485, 9.5, 0.0], [0.0, 0.0, 24.944]], "sites_fractional": [["W", 0.1731, 0.6675, 0.0669], ["S", 0.8405, 0.3332, 0.0038], ["S", 0.8397, 0.3328, 0.1293], ["W", 0.3397, 0.9999, 0.066], ["S", 0.0067, 0.6661, 0.0039], ["S", 0.0063, 0.6667, 0.1295], ["W", 0.173, 0.1659, 0.0664], ["S", 0.8401, 0.8327, 0.0035], ["S", 0.8404, 0.8341, 0.1293], ["W", 0.3415, 0.5007, 0.0675], ["S", 0.0075, 0.1673, 0.0037], ["S", 0.0061, 0.1653, 0.1289], ["W", 0.5075, 0.8333, 0.0664], ["S", 0.1749, 0.501, 0.0055], ["S", 0.1731, 0.5005, 0.1292], ["W", 0.5064, 0.3333, 0.0668], ["S", 0.1726, 0.9993, 0.0038], ["S", 0.1736, 0.9993, 0.1287], ["W", 0.6738, 0.667, 0.0668], ["S", 0.34, 0.3344, 0.0047], ["S", 0.3394, 0.3321, 0.1297], ["W", 0.8398, 0.9993, 0.066], ["S", 0.5068, 0.666, 0.0041], ["S", 0.5079, 0.6682, 0.1297], ["W", 0.6736, 0.1665, 0.0664], ["S", 0.34, 0.8331, 0.0038], ["S", 0.3407, 0.8346, 0.1286], ["W", 0.8404, 0.4998, 0.0667], ["S", 0.5068, 0.1674, 0.0038], ["S", 0.5063, 0.1661, 0.1288], ["W", 0.0061, 0.8325, 0.0665], ["S", 0.673, 0.4995, 0.0042], ["S", 0.6733, 0.4997, 0.1293], ["W", 0.0062, 0.3326, 0.0667], ["S", 0.6736, 0.0006, 0.0033], ["S", 0.674, 0.0003, 0.1286], ["O", 0.762, 0.5562, 0.2867], ["Ti", 0.336, 0.0535, 0.4424], ["Zn", 0.1111, 0.6826, 0.5696], ["O", 0.2447, 0.1445, 0.6589], ["O", 0.9817, 0.3851, 0.4784], ["Ti", 0.3909, 0.3986, 0.7942], ["Ti", 0.1489, 0.2993, 0.3923], ["O", 0.2871, 0.5955, 0.479], ["O", 0.0464, 0.3337, 0.2392], ["Ti", 0.5836, 0.7717, 0.425], ["Zn", 0.1536, 0.9928, 0.6065], ["Ti", 0.6813, 0.1473, 0.6819], ["O", 0.6707, 0.1507, 0.2324], ["O", 0.5949, 0.8106, 0.4951], ["Zn", 0.525, 0.1594, 0.5665], ["O", 0.9454, 0.7587, 0.4043], ["O", 0.3183, 0.2211, 0.7501], ["Ti", 0.5353, 0.0733, 0.2789], ["Ti", 0.2573, 0.5001, 0.6168], ["Ti", 0.7999, 0.247, 0.4964], ["Ti", 0.3848, 0.1295, 0.7021], ["O", 0.7096, 0.7841, 0.7015], ["O", 0.3285, 0.6583, 0.7427], ["O", 0.0131, 0.1779, 0.817], ["O", 0.5788, 0.4303, 0.3465], ["O", 0.4724, 0.9203, 0.8062], ["Ti", 0.8425, 0.759, 0.5662], ["O", 0.737, 0.1127, 0.7476], ["O", 0.5289, 0.9598, 0.5709], ["O", 0.5646, 0.2167, 0.7387], ["O", 0.6601, 0.5909, 0.5717], ["O", 0.9016, 0.1069, 0.3045], ["O", 0.2152, 0.365, 0.7582], ["O", 0.454, 0.3143, 0.589], ["O", 0.417, 0.1478, 0.2805], ["Ti", 0.1539, 0.4357, 0.5082], ["O", 0.9847, 0.0535, 0.7154], ["O", 0.491, 0.4055, 0.482], ["O", 0.2341, 0.8743, 0.5996], ["O", 0.6138, 0.631, 0.4012], ["O", 0.8229, 0.1055, 0.5269], ["O", 0.0233, 0.9629, 0.8639], ["O", 0.8335, 0.7908, 0.792], ["Ti", 0.1608, 0.2117, 0.7073], ["Ti", 0.5493, 0.4849, 0.6254], ["O", 0.2998, 0.42, 0.8515], ["O", 0.8963, 0.418, 0.3012], ["Ti", 0.9163, 0.9832, 0.8159], ["O", 0.3982, 0.1451, 0.5068], ["O", 0.5007, 0.3344, 0.8302], ["O", 0.274, 0.9589, 0.3621], ["Ti", 0.0835, 0.8192, 0.3522], ["O", 0.7998, 0.8046, 0.3204], ["Ti", 0.8652, 0.5267, 0.6602], ["Ti", 0.8981, 0.984, 0.3507], ["O", 0.0463, 0.6988, 0.299], ["O", 0.7684, 0.0575, 0.6463], ["Ti", 0.6411, 0.3209, 0.8012], ["Ti", 0.0775, 0.5453, 0.3268], ["O", 0.113, 0.6993, 0.4902], ["Zn", 0.6684, 0.4559, 0.5173], ["O", 0.1494, 0.3521, 0.6622], ["O", 0.2721, 0.1693, 0.8976], ["O", 0.324, 0.6941, 0.622], ["Ti", 0.2633, 0.7282, 0.4443], ["O", 0.9038, 0.669, 0.7135], ["Ti", 0.339, 0.8262, 0.7566], ["O", 0.4877, 0.8906, 0.6928], ["O", 0.1133, 0.4978, 0.5725], ["O", 0.7295, 0.9274, 0.3968], ["Ti", 0.6565, 0.6323, 0.3238], ["O", 0.7242, 0.8359, 0.5945], ["Ti", 0.0457, 0.0569, 0.4833], ["Ti", 0.6608, 0.0494, 0.8125], ["O", 0.9221, 0.6323, 0.5995], ["O", 0.3786, 0.9131, 0.4547], ["Zn", 0.1558, 0.4863, 0.7235], ["O", 0.2959, 0.4226, 0.5589], ["Ti", 0.742, 0.6506, 0.749], ["O", 0.7056, 0.3093, 0.5396], ["O", 0.0366, 0.4601, 0.7932], ["O", 0.4371, 0.5457, 0.6532], ["Ti", 0.7389, 0.4007, 0.3401], ["O", 0.4995, 0.1103, 0.6434], ["O", 0.2456, 0.6146, 0.2961], ["Zn", 0.0945, 0.2023, 0.2633], ["Ti", 0.1096, 0.3606, 0.8321], ["O", 0.1712, 0.2795, 0.4755], ["O", 0.9533, 0.8865, 0.622], ["O", 0.8192, 0.4662, 0.4053], ["O", 0.6769, 0.1602, 0.4463], ["O", 0.9049, 0.8965, 0.5133], ["O", 0.0741, 0.3976, 0.3693], ["Ti", 0.9428, 0.6263, 0.4465], ["Ti", 0.3343, 0.279, 0.5309], ["O", 0.1622, 0.1194, 0.5476], ["O", 0.6483, 0.2108, 0.3369], ["O", 0.5232, 0.6653, 0.2936], ["O", 0.6791, 0.2097, 0.8435], ["O", 0.296, 0.9503, 0.7154], ["O", 0.4184, 0.7405, 0.3894], ["O", 0.839, 0.6307, 0.5009], ["Zn", 0.5035, 0.7079, 0.7051], ["Ti", 0.3973, 0.8836, 0.6276], ["Ti", 0.8352, 0.9376, 0.6634], ["Ti", 0.4284, 0.7553, 0.3113], ["O", 0.1225, 0.6673, 0.3904], ["Ti", 0.4737, 0.4139, 0.4087], ["Ti", 0.9942, 0.5942, 0.7661], ["O", 0.5642, 0.9485, 0.3235], ["O", 0.0, 0.1021, 0.4128], ["O", 0.3987, 0.8708, 0.2546], ["O", 0.0654, 0.9739, 0.3321], ["Ti", 0.6769, 0.9366, 0.5498], ["O", 0.5417, 0.554, 0.7649], ["O", 0.1829, 0.0967, 0.2475], ["O", 0.7861, 0.325, 0.6609], ["O", 0.0433, 0.3694, 0.8976], ["O", 0.6734, 0.4949, 0.6742], ["O", 0.3781, 0.21, 0.3964], ["O", 0.3359, 0.4459, 0.3997], ["O", 0.1533, 0.7465, 0.7849], ["O", 0.7889, 0.5042, 0.7888], ["O", 0.2067, 0.2474, 0.3315], ["Zn", 0.6605, 0.0655, 0.3838], ["O", 0.1525, 0.9908, 0.4557], ["O", 0.0262, 0.5443, 0.6961], ["Zn", 0.8518, 0.2401, 0.2635], ["O", 0.7535, 0.9674, 0.8418], ["Ti", 0.2728, 0.1152, 0.3243], ["H", 0.2569, 0.1374, 0.2212], ["H", 0.3114, 0.8301, 0.235], ["H", 0.084, 0.3874, 0.2068], ["H", 0.8604, 0.6181, 0.2767], ["H", 0.355, 0.1833, 0.8784], ["H", 0.0845, 0.4464, 0.9227], ["H", 0.2777, 0.2601, 0.8928], ["H", 0.1158, 0.0405, 0.8761]]}, "structure_after_r2scan": {"lattice_angstrom": [[10.97, 0.0, 0.0], [-5.485, 9.5, 0.0], [0.0, 0.0, 24.944]], "sites_fractional": [["W", 0.1594, 0.6431, 0.0655], ["S", 0.8263, 0.308, 0.003], ["S", 0.8277, 0.3087, 0.1287], ["W", 0.3269, 0.9755, 0.0657], ["S", 0.9924, 0.6419, 0.0027], ["S", 0.9932, 0.6416, 0.1291], ["W", 0.1601, 0.1415, 0.0661], ["S", 0.8255, 0.8072, 0.0035], ["S", 0.8268, 0.8084, 0.1295], ["W", 0.3285, 0.4759, 0.0663], ["S", 0.9933, 0.1407, 0.0031], ["S", 0.9932, 0.1413, 0.1291], ["W", 0.4939, 0.8084, 0.066], ["S", 0.1615, 0.4761, 0.0036], ["S", 0.1607, 0.4768, 0.1275], ["W", 0.4936, 0.3082, 0.0664], ["S", 0.1593, 0.9742, 0.0034], ["S", 0.16, 0.9743, 0.1288], ["W", 0.66, 0.6415, 0.0667], ["S", 0.3274, 0.3092, 0.0037], ["S", 0.3269, 0.3084, 0.1293], ["W", 0.8265, 0.9745, 0.0662], ["S", 0.4945, 0.6419, 0.0032], ["S", 0.4938, 0.6425, 0.1295], ["W", 0.6602, 0.1416, 0.0662], ["S", 0.3275, 0.8092, 0.0028], ["S", 0.326, 0.8083, 0.1283], ["W", 0.827, 0.475, 0.0661], ["S", 0.4939, 0.1424, 0.003], ["S", 0.4933, 0.1411, 0.1291], ["W", 0.9927, 0.8078, 0.0662], ["S", 0.6599, 0.4751, 0.0034], ["S", 0.6605, 0.4745, 0.1294], ["W", 0.993, 0.3076, 0.0657], ["S", 0.6604, 0.9752, 0.0031], ["S", 0.6599, 0.9748, 0.1291], ["O", 0.7718, 0.5704, 0.2831], ["Ti", 0.3546, 0.0705, 0.4418], ["Zn", 0.1079, 0.6882, 0.5689], ["O", 0.2566, 0.1551, 0.656], ["O", 0.9848, 0.3856, 0.4795], ["Ti", 0.3858, 0.3947, 0.7945], ["Ti", 0.1618, 0.3145, 0.3906], ["O", 0.292, 0.6014, 0.4762], ["O", 0.0636, 0.3442, 0.2404], ["Ti", 0.5938, 0.7854, 0.4237], ["Zn", 0.1549, 0.0036, 0.6041], ["Ti", 0.6772, 0.1434, 0.6858], ["O", 0.6867, 0.1629, 0.2319], ["O", 0.594, 0.8194, 0.4944], ["Zn", 0.5288, 0.1704, 0.5682], ["O", 0.9587, 0.7777, 0.4055], ["O", 0.3174, 0.2241, 0.7487], ["Ti", 0.5486, 0.0866, 0.2771], ["Ti", 0.2663, 0.5162, 0.616], ["Ti", 0.8, 0.2546, 0.497], ["Ti", 0.3847, 0.1315, 0.7023], ["O", 0.7149, 0.7904, 0.7018], ["O", 0.3369, 0.6683, 0.7438], ["O", 0.0078, 0.1407, 0.8117], ["O", 0.5917, 0.4451, 0.3449], ["O", 0.4597, 0.93, 0.8081], ["Ti", 0.8477, 0.7676, 0.5631], ["O", 0.7357, 0.1098, 0.7514], ["O", 0.5176, 0.9628, 0.5727], ["O", 0.559, 0.212, 0.7418], ["O", 0.6655, 0.6016, 0.5699], ["O", 0.9128, 0.1179, 0.3039], ["O", 0.2088, 0.3623, 0.7575], ["O", 0.4611, 0.3274, 0.5879], ["O", 0.4354, 0.1671, 0.2796], ["Ti", 0.1609, 0.4442, 0.5072], ["O", 0.9919, 0.0745, 0.6974], ["O", 0.5017, 0.4192, 0.4812], ["O", 0.2302, 0.8806, 0.5979], ["O", 0.6267, 0.6453, 0.4002], ["O", 0.8111, 0.1078, 0.5279], ["O", 0.976, 0.9519, 0.8959], ["O", 0.8281, 0.7981, 0.7988], ["Ti", 0.1665, 0.222, 0.7016], ["Ti", 0.5552, 0.4973, 0.6243], ["O", 0.2808, 0.3994, 0.8514], ["O", 0.9103, 0.4349, 0.2971], ["Ti", 0.8894, 0.9664, 0.8379], ["O", 0.4073, 0.158, 0.5069], ["O", 0.4878, 0.3266, 0.832], ["O", 0.2895, 0.9743, 0.3593], ["Ti", 0.0961, 0.8368, 0.3523], ["O", 0.8121, 0.8165, 0.3216], ["Ti", 0.8624, 0.5264, 0.6626], ["Ti", 0.909, 0.9968, 0.3509], ["O", 0.0536, 0.7135, 0.2999], ["O", 0.7553, 0.0551, 0.6448], ["Ti", 0.6348, 0.3243, 0.8031], ["Ti", 0.0874, 0.5608, 0.3258], ["O", 0.1213, 0.7085, 0.4894], ["Zn", 0.6779, 0.467, 0.5175], ["O", 0.1611, 0.3698, 0.6606], ["O", 0.252, 0.1443, 0.8974], ["O", 0.3218, 0.7059, 0.6287], ["Ti", 0.2722, 0.7394, 0.4435], ["O", 0.9002, 0.6681, 0.7178], ["Ti", 0.3329, 0.8291, 0.7575], ["O", 0.4966, 0.9075, 0.6949], ["O", 0.1251, 0.5139, 0.5709], ["O", 0.7396, 0.9446, 0.3972], ["Ti", 0.6667, 0.6453, 0.322], ["O", 0.7285, 0.8451, 0.5915], ["Ti", 0.0594, 0.0675, 0.481], ["Ti", 0.6493, 0.0534, 0.8156], ["O", 0.921, 0.6286, 0.6012], ["O", 0.3884, 0.9245, 0.454], ["Zn", 0.1632, 0.4969, 0.7259], ["O", 0.3044, 0.4355, 0.5581], ["Ti", 0.7422, 0.6616, 0.7511], ["O", 0.7105, 0.3191, 0.5414], ["O", 0.0332, 0.4501, 0.7951], ["O", 0.4477, 0.5651, 0.6516], ["Ti", 0.7527, 0.4169, 0.3363], ["O", 0.4994, 0.1193, 0.6445], ["O", 0.2556, 0.6325, 0.2952], ["Zn", 0.1051, 0.2071, 0.2625], ["Ti", 0.0936, 0.3304, 0.8288], ["O", 0.1859, 0.2929, 0.4741], ["O", 0.955, 0.8872, 0.6192], ["O", 0.8374, 0.4839, 0.4007], ["O", 0.6755, 0.1752, 0.446], ["O", 0.918, 0.9072, 0.511], ["O", 0.0863, 0.4145, 0.3691], ["Ti", 0.9545, 0.6407, 0.4445], ["Ti", 0.3433, 0.294, 0.5288], ["O", 0.1697, 0.1323, 0.546], ["O", 0.6663, 0.2271, 0.3351], ["O", 0.5346, 0.6807, 0.2927], ["O", 0.6744, 0.2161, 0.8457], ["O", 0.2915, 0.9451, 0.7099], ["O", 0.4297, 0.7526, 0.3883], ["O", 0.8489, 0.6398, 0.5001], ["Zn", 0.5097, 0.7305, 0.7008], ["Ti", 0.3893, 0.8951, 0.6312], ["Ti", 0.8332, 0.9422, 0.6589], ["Ti", 0.4392, 0.7706, 0.3099], ["O", 0.134, 0.6835, 0.39], ["Ti", 0.4877, 0.4296, 0.4074], ["Ti", 0.9885, 0.5859, 0.7694], ["O", 0.571, 0.9629, 0.3245], ["O", 0.0126, 0.1177, 0.412], ["O", 0.4161, 0.8861, 0.2518], ["O", 0.0784, 0.9903, 0.3326], ["Ti", 0.6658, 0.9418, 0.5508], ["O", 0.5449, 0.5501, 0.7676], ["O", 0.1978, 0.1058, 0.2474], ["O", 0.7824, 0.3249, 0.6658], ["O", 0.0176, 0.3189, 0.8939], ["O", 0.6731, 0.5009, 0.6743], ["O", 0.3926, 0.2252, 0.3952], ["O", 0.3492, 0.4601, 0.3978], ["O", 0.1487, 0.742, 0.7865], ["O", 0.7868, 0.5047, 0.7923], ["O", 0.219, 0.2607, 0.3305], ["Zn", 0.6738, 0.0841, 0.3835], ["O", 0.1695, 0.0058, 0.4534], ["O", 0.0244, 0.5447, 0.6994], ["Zn", 0.8682, 0.2555, 0.2615], ["O", 0.7301, 0.9718, 0.8534], ["Ti", 0.2892, 0.1303, 0.3232], ["H", 0.2717, 0.1463, 0.2209], ["H", 0.3351, 0.8455, 0.2285], ["H", 0.1001, 0.3957, 0.2073], ["H", 0.8703, 0.6335, 0.2735], ["H", 0.3279, 0.1462, 0.8771], ["H", 0.0571, 0.3819, 0.9241], ["H", 0.2665, 0.2386, 0.892], ["H", 0.0789, 0.0173, 0.899]]}, "definitions": "The barrier for holes is the channel's valence edge less the insulator's, and that for electrons is the insulator's conduction edge less the channel's. By our own rule, the glass's valence edge passes over one filled level for every 20 anions, which in oxides usually puts it 0.2 to 0.7 eV under the highest, and with nitrogen can put it further. Its conduction edge passes over up to as many empty levels that are spread over fewer than ten atoms.", "run_times": ["r²SCAN and HSE06 on the channel in our DFT code, 2 runs (3 to 12 atoms): 22 to 28 s each on 16 vCPUs (AMD EPYC, Intel Xeon).", "melt, quench and vibrations of the glass with PET-MAD, 6 runs (112 atoms): 2,624 to 3,456 s each on 4 vCPUs (AMD EPYC).", "r²SCAN relaxation of the glass in our DFT code, 6 runs (112 atoms): 181 to 658 s each on 16 vCPUs (AMD EPYC, Intel Xeon).", "levels of the glass in our DFT code, once with HSE06 and twice with dielectric-dependent PBE0, 6 runs (112 atoms): 344 to 886 s each on 16 vCPUs (AMD EPYC, Intel Xeon).", "melt and quench of the film with PET-MAD, 16 runs (138 atoms): 922 to 3,727 s each on 4 vCPUs (AMD EPYC, Intel Xeon).", "relaxation of the sheet on the film with PET-MAD and D3, 16 runs (174 atoms): 472 to 1,337 s each on 4 vCPUs (AMD EPYC).", "r²SCAN+rVV10 relaxation of the stack in our DFT code, 15 runs (174 atoms): 68 to 162 s each on 16 vCPUs (AMD EPYC, Intel Xeon).", "r²SCAN+rVV10 relaxation of the stack in our DFT code, with no result as it stopped with an error, 2 runs: 133 to 184 s each on 16 vCPUs (AMD EPYC)."]}